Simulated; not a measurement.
{"formula": "YFe2", "space_group": "Fd-3m", "property": "cell", "units": {"volume": "Å³ per atom", "a": "Å"}, "notes": ["A calculated cell leaves out zero-point and thermal expansion, unless its method names them.", "The starting structure is a calculated one from the Materials Project, with 6 atoms in the primitive cell.", "Each ground state has the lowest of a few collinear magnetic orders, which needn't be the real crystal's.", "A method without structure_from relaxed the crystal itself. Its time sums all of its runs on this crystal, with any search of magnetic orders. A method with structure_from starts from that ground state, whose runs its time leaves out, and so does one with relaxed_again_from, which then relaxes the crystal by its own method. Runs on elements and free atoms, which many crystals share, are mostly left out too. Machines differ, so like runs' times can differ severalfold. K-points are counted before symmetry."], "calculated": {"learned potentials": [{"method": "MACE-MPA-0 (a learned potential that was trained on PBE), at its own relaxed structure and not DFT's", "program": "UPET 0.3.1; MACE 0.3.16; ASE 3.30", "calculation": "a look by learned potentials", "values": {"volume": 16.29}, "vCPU_hours": 0.56, "longest_run": "The learned potentials MACE-MPA-0, PET-MAD, PET-OMat and PET-OMATPES, relaxation in each (30 atoms): 62 s on 4 vCPUs (AMD EPYC)", "time_is_shared_with": ["PET-OMATPES", "PET-OMat"]}, {"method": "PET-OMat (a learned potential that was trained on PBE), at its own relaxed structure and not DFT's", "program": "UPET 0.3.1; MACE 0.3.16; ASE 3.30", "calculation": "a look by learned potentials", "values": {"volume": 15.84}, "vCPU_hours": 0.56, "longest_run": "The learned potentials MACE-MPA-0, PET-MAD, PET-OMat and PET-OMATPES, relaxation in each (30 atoms): 62 s on 4 vCPUs (AMD EPYC)", "time_is_shared_with": ["PET-OMATPES", "MACE-MPA-0"]}, {"method": "PET-OMATPES (a learned potential that was trained on r²SCAN), at its own relaxed structure and not DFT's", "program": "UPET 0.3.1; MACE 0.3.16; ASE 3.30", "calculation": "a look by learned potentials", "values": {"volume": 16.55}, "vCPU_hours": 0.56, "longest_run": "The learned potentials MACE-MPA-0, PET-MAD, PET-OMat and PET-OMATPES, relaxation in each (30 atoms): 62 s on 4 vCPUs (AMD EPYC)", "time_is_shared_with": ["PET-OMat", "MACE-MPA-0"]}], "the local density approximation": [{"method": "LDA", "program": "our DFT code", "values": {"volume": 14.39, "a": 7.017}, "magnetic_order": "ferromagnetic", "vCPU_hours": 1.2, "longest_run": "Our DFT code, LDA relaxation (12 atoms, 256 k-points, spin-polarised, 6 steps): 3.4 min on 16 vCPUs (Intel Xeon)"}], "GGAs": [{"method": "BLYP", "program": "our DFT code", "values": {"volume": 16.65, "a": 7.366}, "magnetic_order": "ferromagnetic", "vCPU_hours": 0.6, "longest_run": "Our DFT code, BLYP relaxation (12 atoms, 196 k-points, spin-polarised, 8 steps): 43 s on 16 vCPUs (AMD EPYC)"}, {"method": "PBE", "program": "VASP 6.6.1", "values": {"volume": 16.04, "a": 7.274}, "magnetic_order": "ferromagnetic"}, {"method": "PBE", "program": "our DFT code", "values": {"volume": 16.0, "a": 7.268}, "magnetic_order": "ferromagnetic", "vCPU_hours": 0.45, "longest_run": "Our DFT code, PBE relaxation (12 atoms, 242 k-points, spin-polarised, 7 steps): 35 s on 16 vCPUs (AMD EPYC)"}, {"method": "PBEsol", "program": "our DFT code", "values": {"volume": 15.06, "a": 7.123}, "magnetic_order": "ferromagnetic", "vCPU_hours": 0.33, "longest_run": "Our DFT code, PBEsol single point (12 atoms, 256 k-points, spin-polarised, light settings): 30 s on 4 vCPUs (AMD EPYC)"}, {"method": "PBEsol", "program": "VASP 6.6.1", "values": {"volume": 15.04, "a": 7.12}, "magnetic_order": "ferromagnetic"}, {"method": "revPBE", "program": "our DFT code", "values": {"volume": 16.56, "a": 7.352}, "magnetic_order": "ferromagnetic", "vCPU_hours": 0.54, "longest_run": "Our DFT code, revPBE single point (12 atoms, 500 k-points, spin-polarised): 47 s on 4 vCPUs (AMD EPYC)"}, {"method": "RPBE", "program": "our DFT code", "values": {"volume": 16.77, "a": 7.383}, "magnetic_order": "ferromagnetic", "vCPU_hours": 0.53, "longest_run": "Our DFT code, RPBE single point (12 atoms, 500 k-points, spin-polarised): 33 s on 4 vCPUs (AMD EPYC)"}], "GGAs with dispersion forces": [{"method": "BEEF-vdW", "program": "VASP 6.6.1", "values": {"volume": 16.55, "a": 7.351}, "magnetic_order": "ferromagnetic"}, {"method": "optB86b-vdW", "program": "VASP 6.6.1", "values": {"volume": 15.44, "a": 7.182}, "magnetic_order": "ferromagnetic"}, {"method": "PBE+D3", "program": "our DFT code", "values": {"volume": 15.35, "a": 7.168}, "magnetic_order": "ferromagnetic", "vCPU_hours": 0.33, "longest_run": "Our DFT code, PBE+D3 single point (12 atoms, 500 k-points, spin-polarised): 33 s on 4 vCPUs (AMD EPYC)"}, {"method": "rev-vdW-DF2", "program": "VASP 6.6.1", "values": {"volume": 15.53, "a": 7.197}, "magnetic_order": "ferromagnetic"}, {"method": "revPBE+D3", "program": "our DFT code", "values": {"volume": 15.29, "a": 7.16}, "magnetic_order": "ferromagnetic", "vCPU_hours": 0.35, "longest_run": "Our DFT code, revPBE+D3 single point (12 atoms, 500 k-points, spin-polarised): 30 s on 4 vCPUs (AMD EPYC)"}, {"method": "rVV10", "program": "VASP 6.6.1", "values": {"volume": 16.07, "a": 7.28}, "magnetic_order": "ferromagnetic"}, {"method": "vdW-DF-cx", "program": "VASP 6.6.1", "values": {"volume": 15.23, "a": 7.149}, "magnetic_order": "ferromagnetic"}, {"method": "vdW-DF2", "program": "VASP 6.6.1", "values": {"volume": 17.02, "a": 7.42}, "magnetic_order": "ferromagnetic"}, {"method": "vdW-DF3-opt2", "program": "VASP 6.6.1", "values": {"volume": 15.4, "a": 7.177}, "magnetic_order": "ferromagnetic"}], "meta-GGAs": [{"method": "LAK", "program": "VASP 6.6.1", "values": {"volume": 18.34, "a": 7.607}, "magnetic_order": "ferrimagnetic"}, {"method": "MS2", "program": "VASP 6.6.1", "notes": ["In our tests on magnetic metals, MS2's runs in VASP on one structure settled in states up to 0.17 eV per atom apart."], "values": {"volume": 15.8, "a": 7.237}, "magnetic_order": "ferromagnetic"}, {"method": "revTPSS", "program": "VASP 6.6.1", "values": {"volume": 15.47, "a": 7.187}, "magnetic_order": "ferromagnetic"}, {"method": "r²SCAN", "program": "our DFT code", "values": {"volume": 16.62, "a": 7.36}, "magnetic_order": "ferrimagnetic", "vCPU_hours": 0.41, "longest_run": "Our DFT code, r²SCAN single point (12 atoms, 500 k-points, spin-polarised): 64 s on 4 vCPUs (Intel Xeon 6975P-C)"}, {"method": "r²SCAN", "program": "VASP 6.6.1", "values": {"volume": 16.55, "a": 7.351}, "magnetic_order": "ferrimagnetic"}, {"method": "r²SCAN", "program": "ABINIT 10.8.3", "values": {"volume": 16.64, "a": 7.364}, "magnetic_order": "ferrimagnetic"}, {"method": "r²SCAN+D3", "program": "our DFT code", "values": {"volume": 16.32, "a": 7.316}, "magnetic_order": "ferrimagnetic", "vCPU_hours": 0.41, "longest_run": "Our DFT code, r²SCAN+D3 single point (12 atoms, 216 k-points, spin-polarised, light settings): 28 s on 4 vCPUs (AMD EPYC)"}, {"method": "r²SCAN+D4", "program": "our DFT code", "values": {"volume": 16.46, "a": 7.337}, "magnetic_order": "ferrimagnetic", "vCPU_hours": 0.71, "longest_run": "Our DFT code, r²SCAN+D4 relaxation (12 atoms, 245 k-points, spin-polarised, 6 steps): 43 s on 16 vCPUs (Intel Xeon)"}, {"method": "r²SCAN+rVV10", "program": "our DFT code", "values": {"volume": 16.39, "a": 7.326}, "magnetic_order": "ferrimagnetic", "vCPU_hours": 0.48, "longest_run": "Our DFT code, r²SCAN+rVV10 relaxation (12 atoms, 245 k-points, spin-polarised, 5 steps): 33 s on 16 vCPUs (AMD EPYC)"}], "hybrid functionals": [{"method": "B3LYP", "program": "our DFT code", "values": {"volume": 18.53}, "magnetic_order": "ferrimagnetic", "vCPU_hours": 13, "longest_run": "Our DFT code, B3LYP relaxation (12 atoms, 64 k-points, spin-polarised, 7 steps): 25 min on 16 vCPUs (AMD EPYC)", "notes_on_the_results": {"notes": ["Its relaxed structure has space group R3m."]}}, {"method": "HSE06", "program": "our DFT code", "values": {"volume": 17.92, "a": 7.549}, "magnetic_order": "ferrimagnetic", "vCPU_hours": 7.5, "longest_run": "Our DFT code, HSE06 relaxation (12 atoms, 64 k-points, spin-polarised, 6 steps): 17 min on 16 vCPUs (Intel Xeon)"}, {"method": "HSE06+D3", "program": "our DFT code", "values": {"volume": 16.91, "a": 7.403}, "magnetic_order": "ferrimagnetic", "vCPU_hours": 8.8, "longest_run": "Our DFT code, HSE06+D3 relaxation (12 atoms, 64 k-points, spin-polarised, 6 steps): 17 min on 16 vCPUs (Intel Xeon)"}, {"method": "HSEsol", "program": "our DFT code", "values": {"volume": 17.01, "a": 7.418}, "magnetic_order": "ferrimagnetic", "vCPU_hours": 6.0, "longest_run": "Our DFT code, HSEsol relaxation (12 atoms, 64 k-points, spin-polarised, 6 steps): 11 min on 16 vCPUs (AMD EPYC)"}, {"method": "PBE0", "program": "our DFT code", "values": {"volume": 17.77, "a": 7.527}, "magnetic_order": "ferrimagnetic", "vCPU_hours": 19, "longest_run": "Our DFT code, PBE0 relaxation (12 atoms, 64 k-points, spin-polarised, 7 steps): 31 min on 16 vCPUs (AMD EPYC)"}, {"method": "r²SCAN0", "program": "our DFT code", "values": {"volume": 17.99, "a": 7.558}, "magnetic_order": "ferrimagnetic, undecided", "vCPU_hours": 24, "longest_run": "Our DFT code, r²SCAN0 relaxation (12 atoms, 64 k-points, spin-polarised, 9 steps): 41 min on 16 vCPUs (AMD EPYC)"}, {"method": "r²SCANh", "program": "our DFT code", "values": {"volume": 17.43, "a": 7.479}, "magnetic_order": "ferrimagnetic", "vCPU_hours": 12, "longest_run": "Our DFT code, r²SCANh relaxation (12 atoms, 64 k-points, spin-polarised, 6 steps): 22 min on 16 vCPUs (Intel Xeon)"}]}, "without_a_value": [{"methods": ["SCAN in VASP"], "why": "Our set-up doesn't run it."}, {"methods": ["AM05 in VASP"], "why": "Our set-up doesn't run it."}, {"methods": ["optB88-vdW in VASP"], "why": "Our set-up doesn't run it."}, {"methods": ["PBE+U in our DFT code"], "why": "Our set-up doesn't run it: PBE+U's Hubbard U and elements' energies were fitted to oxides, and don't hold in an alloy."}, {"methods": ["r²SCAN-L in VASP"], "why": "Our set-up doesn't run it."}, {"methods": ["OFR2 in VASP"], "why": "Our set-up doesn't run it."}]}